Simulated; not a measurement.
{"formula": "CsMnIn2Cl5", "space_group": "I4/mcm", "property": "electric field gradients and quadrupole couplings", "method": {"name": "r²SCAN+U+rVV10 (U = 1.7 eV on Mn)", "program": "dft", "known_error": "In our tests on 74 crystals, none a known magnet or with a U, 83 quadrupole couplings lay typically 10% from the measured ones, but small ones can be far off, and in four salts with nearly degenerate d orbitals Fe's Mössbauer splittings were mostly 1.6 to 3 times too large."}, "notes": ["The gradients are for atoms at rest. Vzz is the tensor's principal value of largest size. A coupling is the size of eQVzz/h, for the isotope's tabulated quadrupole moment Q (Stone, IAEA, INDC(NDS)-0833, 2021). A site's number counts its element's sites in the structure's order.", "Spin–orbit coupling is left out, which can move the gradients at and beside In. In our tests it moved some heavy elements' by next to nothing, and Bi's in Bi₂Se₃ by over half.", "The gradients are those of the magnetic state, whose order, uneven filling of the orbitals or slight distortion can give a site a gradient or an asymmetry that the structure's symmetry forbids. Where it makes a site's atoms differ, the largest is given. An NQR line leaves out the hyperfine field of that order, which would split it.", "The remaining notes are on the crystal's structure and ground state.", "In our tests on five chlorides and bromides, the gap in r²SCAN with a U was up to 1.5 eV too narrow.", "r²SCAN+U+rVV10 can choose the wrong magnetic order, or give one to a crystal that really has none."], "values": {"sites": {"Cs": {"Vzz_1e21_V_per_m2": -0.52, "asymmetry": 0.0, "isotope": "133Cs", "quadrupole_coupling_size_MHz": 0.043, "highest_NQR_line_MHz": 0.009}, "Mn": {"Vzz_1e21_V_per_m2": -1.77, "asymmetry": 0.0, "isotope": "55Mn", "quadrupole_coupling_size_MHz": 14.2, "highest_NQR_line_MHz": 4.25}, "In": {"Vzz_1e21_V_per_m2": -3.11, "asymmetry": 0.65, "isotope": "115In", "quadrupole_coupling_size_MHz": 58.1, "highest_NQR_line_MHz": 9.34}, "Cl1": {"Vzz_1e21_V_per_m2": -4.24, "asymmetry": 0.0, "Vzz_axis": "along c", "isotope": "35Cl", "quadrupole_coupling_size_MHz": 8.38, "highest_NQR_line_MHz": 4.19}, "Cl2": {"Vzz_1e21_V_per_m2": 8.13, "asymmetry": 0.01, "Vzz_axis": "towards a neighbouring Mn", "isotope": "35Cl", "quadrupole_coupling_size_MHz": 16.1, "highest_NQR_line_MHz": 8.03}}}, "structure": {"cell": {"a": 8.435, "c": 14.776}, "sites": [["Cs", "4a", 0, 0, 0.25], ["Mn", "4b", 0, 0.5, 0.25], ["In", "8h", 0.1647, 0.6647, 0], ["Cl", "4c", 0, 0, 0], ["Cl", "16l", 0.1548, 0.6548, 0.3499]], "relaxed_in": "r²SCAN+U+rVV10 (U = 1.7 eV on Mn)", "starting_structure": "a calculated one from the Alexandria database"}, "ground_state": {"method": "r²SCAN+U+rVV10", "program": "dft", "energy_above_hull_meV_per_atom": 53, "magnetic_order": "antiferromagnetic"}, "notes_on_the_results": {"notes": ["By Löwdin's projections, Cl1's p orbital along the axis of Vzz holds 1.88 electrons, and the two across it 1.79 each on average; Cl2's p orbital along the axis of Vzz holds 1.77 electrons, and the two across it 1.87 each on average. These counts move charge from anions to cations, so they compare only between sites with like neighbours, and to about 0.03 electron. In our tests an imbalance of under 0.2 electron followed the gradient poorly."]}, "run_times": {"this_property": ["r²SCAN+U+rVV10 single point with electric field gradients (18 atoms, 75 k-points, spin-polarised): 53 s on 16 vCPUs (Intel Xeon).", "r²SCAN+U+rVV10 single point (18 atoms, 75 k-points, spin-polarised): 69 s on 16 vCPUs (Intel Xeon).", "Together these used 33 vCPU-minutes."]}}